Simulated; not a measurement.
{"material": "amorphous Ba₀.₇Zr₀.₃O₁.₃ on Si", "family": "amorphous insulators on silicon, germanium and other cubic channels", "design": {"channel": "Si", "host": "Ba", "guest": "Zr", "share": 0.3, "nitrogen": 0}, "what": "one cell of amorphous Ba₀.₇Zr₀.₃O₁.₃", "formula": "Ba28Zr12O52", "method": "Quenched from the melt with the learned potential PET-MAD, which also gave the vibrations, and relaxed with its cell in r²SCAN (our DFT code). The gap with vibrations is from one snapshot, so its difference from the gap at rest is noisy. A gap is at Γ. It passes over one filled level for every 20 anions, and up to as many empty ones that are spread over fewer than ten atoms. The optical permittivity is from r²SCAN in VASP.", "check_against_measurements": {"summary": "This method failed its check, against internal photoemission from one group on 12 channels and photoemission from seven groups on silicon. Between channels, a change in the insulator's conduction edge over the channel's valence edge was 0.68 eV off (root mean square), where 0.5 was allowed and predicting no change gives 0.70. A change of insulator was 0.69 eV off for electrons, against 0.64, and 0.87 for holes, against 0.92. Without silica, both were about twice as far off as predicting no change. Against internal photoemission, the conduction edges of insulators other than silica lay 0.5 eV too low on silicon, on average, and 0.5 eV too high on germanium. Barriers for holes were 0.7 eV too high on average, and Al₂O₃'s and HfO₂'s on silicon 0.9 to 2.3 eV too high. Nine of the alloy channels weren't compared, SiGe among them. The channel's gap, which the barrier for electrons subtracts, is unchecked, as are the density, the permittivity and the bonds.", "properties": {}}, "caveats": ["By our own rule, a cell is partly crystallised if its cations' strongest Bragg peak is over half a perfect crystal's. Glassy ones have 0.15 to 0.4 of it, and some lie between.", "The hybrid's gaps of these glasses can miss those of real films by about 2 eV either way. Silica's is 9.9 eV against a measured 8.9 (Afanas'ev and Stesmans, 2000)."], "quench_ps": 14.1, "partly_crystallised": false, "density_g_cm3": 4.975, "optical_permittivity_zz": 3.491, "gap_ev": {"r2scan": 3.158, "hse06": 4.037, "dielectric_dependent_pbe0": 5.062, "dielectric_dependent_pbe0_with_vibrations": 4.858}, "cations": {"Ba": {"anions_around": 5.571, "median_bond_angstrom": 2.699}, "Zr": {"anions_around": 4.917, "median_bond_angstrom": 2.022}}, "largest_force_left_ev_angstrom": 0.048, "structure_from_learned_potential": {"lattice_angstrom": [[12.473, 0.0, 0.0], [0.0, 12.473, 0.0], [0.0, 0.0, 12.473]], "sites_fractional": [["O", 0.6094, 0.3146, 0.8962], ["Ba", 0.5259, 0.622, 0.7246], ["O", 0.3327, 0.9366, 0.7319], ["O", 0.5482, 0.9881, 0.2951], ["O", 0.3293, 0.4847, 0.4297], ["O", 0.5798, 0.1865, 0.6639], ["O", 0.1808, 0.5462, 0.0283], ["Ba", 0.9327, 0.5374, 0.6605], ["Ba", 0.7524, 0.1007, 0.7587], ["Ba", 0.8382, 0.0409, 0.4133], ["O", 0.9025, 0.8558, 0.5079], ["O", 0.5536, 0.0141, 0.8459], ["Zr", 0.8019, 0.8462, 0.6478], ["Ba", 0.7091, 0.3735, 0.7326], ["Zr", 0.4154, 0.9408, 0.3628], ["O", 0.457, 0.8446, 0.4786], ["O", 0.7521, 0.8917, 0.2872], ["Ba", 0.2865, 0.6954, 0.4342], ["O", 0.7879, 0.9148, 0.0638], ["Ba", 0.1576, 0.9734, 0.2813], ["Zr", 0.4917, 0.2792, 0.5731], ["O", 0.3633, 0.5029, 0.8389], ["O", 0.7359, 0.98, 0.5869], ["O", 0.0856, 0.3834, 0.3358], ["O", 0.9384, 0.2803, 0.1576], ["Ba", 0.4557, 0.2086, 0.8472], ["O", 0.1268, 0.8459, 0.683], ["O", 0.3675, 0.1466, 0.0358], ["Ba", 0.7966, 0.7105, 0.1764], ["O", 0.1661, 0.6093, 0.2826], ["Ba", 0.7564, 0.2603, 0.0244], ["Ba", 0.2066, 0.0283, 0.5845], ["Ba", 0.495, 0.7302, 0.1703], ["O", 0.1895, 0.7279, 0.8804], ["O", 0.0725, 0.6386, 0.5021], ["O", 0.8798, 0.2656, 0.6346], ["Ba", 0.2602, 0.2756, 0.418], ["O", 0.9181, 0.463, 0.4631], ["Ba", 0.2738, 0.4667, 0.6406], ["O", 0.921, 0.6641, 0.9869], ["O", 0.9047, 0.448, 0.8589], ["Ba", 0.4963, 0.193, 0.2209], ["O", 0.1838, 0.2045, 0.2192], ["O", 0.3996, 0.7389, 0.8589], ["Zr", 0.2752, 0.7885, 0.7488], ["O", 0.0743, 0.1874, 0.4615], ["Ba", 0.6704, 0.8379, 0.9127], ["O", 0.688, 0.1268, 0.1647], ["O", 0.8816, 0.1697, 0.8983], ["O", 0.3168, 0.6797, 0.6436], ["O", 0.3355, 0.8452, 0.2663], ["Ba", 0.5537, 0.4758, 0.0222], ["Ba", 0.0156, 0.4237, 0.0366], ["O", 0.3146, 0.0567, 0.4061], ["O", 0.4827, 0.3949, 0.1947], ["O", 0.9318, 0.7351, 0.6798], ["O", 0.5585, 0.8967, 0.0804], ["Ba", 0.9375, 0.0536, 0.0553], ["Zr", 0.0451, 0.5374, 0.3671], ["O", 0.6306, 0.6428, 0.2999], ["O", 0.7835, 0.4618, 0.0663], ["Ba", 0.8083, 0.417, 0.2792], ["Zr", 0.9735, 0.3102, 0.5149], ["Zr", 0.212, 0.1597, 0.0649], ["O", 0.6792, 0.6553, 0.0155], ["Ba", 0.9994, 0.8113, 0.8544], ["Zr", 0.6741, 0.9692, 0.1696], ["O", 0.1505, 0.014, 0.0565], ["Ba", 0.2826, 0.4587, 0.194], ["O", 0.6623, 0.7712, 0.6524], ["Ba", 0.018, 0.2735, 0.7986], ["Ba", 0.6534, 0.7903, 0.4308], ["Zr", 0.3041, 0.6106, 0.934], ["O", 0.5375, 0.4283, 0.6081], ["Ba", 0.5216, 0.4759, 0.3804], ["O", 0.8285, 0.9098, 0.7898], ["O", 0.9837, 0.0702, 0.2603], ["O", 0.7115, 0.5612, 0.8051], ["O", 0.1406, 0.2604, 0.9697], ["O", 0.0813, 0.3846, 0.6158], ["Zr", 0.0173, 0.2243, 0.2822], ["O", 0.4941, 0.2666, 0.4164], ["O", 0.9457, 0.5762, 0.25], ["O", 0.1425, 0.8713, 0.4599], ["Ba", 0.095, 0.6946, 0.1182], ["Ba", 0.4002, 0.9449, 0.9568], ["Ba", 0.5262, 0.9688, 0.6498], ["O", 0.3905, 0.6003, 0.067], ["Zr", 0.0413, 0.7889, 0.5534], ["O", 0.8856, 0.2548, 0.378], ["O", 0.3426, 0.2568, 0.6215], ["Zr", 0.8011, 0.5635, 0.9411]]}, "structure_after_r2scan": {"lattice_angstrom": [[12.425, 0.093, 0.253], [0.093, 12.639, 0.036], [0.253, 0.036, 12.272]], "sites_fractional": [["O", 0.6136, 0.3049, 0.8956], ["Ba", 0.5243, 0.6236, 0.7186], ["O", 0.3243, 0.938, 0.731], ["O", 0.5453, 0.0059, 0.2835], ["O", 0.3228, 0.4849, 0.4314], ["O", 0.5787, 0.1869, 0.6607], ["O", 0.1833, 0.5484, 0.0269], ["Ba", 0.9336, 0.5417, 0.6669], ["Ba", 0.7464, 0.1043, 0.7677], ["Ba", 0.8192, 0.0461, 0.4064], ["O", 0.9028, 0.8616, 0.5053], ["O", 0.5471, 0.011, 0.8457], ["Zr", 0.8001, 0.8557, 0.6486], ["Ba", 0.7068, 0.3715, 0.7241], ["Zr", 0.4232, 0.9389, 0.3588], ["O", 0.4752, 0.8332, 0.4634], ["O", 0.739, 0.8806, 0.2883], ["Ba", 0.2849, 0.6985, 0.4307], ["O", 0.7937, 0.9005, 0.0602], ["Ba", 0.1619, 0.9805, 0.2855], ["Zr", 0.492, 0.2791, 0.5699], ["O", 0.3787, 0.5105, 0.8436], ["O", 0.7315, 0.9874, 0.59], ["O", 0.0838, 0.3857, 0.3359], ["O", 0.9438, 0.2809, 0.1546], ["Ba", 0.4548, 0.2041, 0.8472], ["O", 0.1218, 0.8436, 0.6866], ["O", 0.3689, 0.1435, 0.0392], ["Ba", 0.8001, 0.7072, 0.1682], ["O", 0.1666, 0.611, 0.2825], ["Ba", 0.7655, 0.2669, 0.0264], ["Ba", 0.1974, 0.0244, 0.5898], ["Ba", 0.5077, 0.7181, 0.1762], ["O", 0.1887, 0.7349, 0.8905], ["O", 0.0695, 0.6407, 0.5037], ["O", 0.879, 0.2677, 0.6403], ["Ba", 0.2579, 0.2741, 0.4221], ["O", 0.9146, 0.4686, 0.4705], ["Ba", 0.2731, 0.4691, 0.6414], ["O", 0.9187, 0.6556, 0.9798], ["O", 0.9039, 0.4415, 0.8612], ["Ba", 0.5047, 0.195, 0.2084], ["O", 0.1837, 0.2038, 0.2224], ["O", 0.4001, 0.7437, 0.8551], ["Zr", 0.2713, 0.7914, 0.7514], ["O", 0.0722, 0.1908, 0.4612], ["Ba", 0.6643, 0.831, 0.9068], ["O", 0.7073, 0.1132, 0.154], ["O", 0.8872, 0.165, 0.9], ["O", 0.3142, 0.6815, 0.6447], ["O", 0.342, 0.8514, 0.2603], ["Ba", 0.5485, 0.4737, 0.0093], ["Ba", 0.018, 0.4294, 0.0357], ["O", 0.3188, 0.0475, 0.4173], ["O", 0.4788, 0.3955, 0.1869], ["O", 0.9248, 0.7397, 0.6823], ["O", 0.559, 0.887, 0.0824], ["Ba", 0.9334, 0.0513, 0.061], ["Zr", 0.0452, 0.5381, 0.3696], ["O", 0.6486, 0.6208, 0.3051], ["O", 0.7811, 0.4645, 0.0701], ["Ba", 0.804, 0.4312, 0.2865], ["Zr", 0.9719, 0.3143, 0.5163], ["Zr", 0.2119, 0.163, 0.0645], ["O", 0.6735, 0.6522, 0.0156], ["Ba", 0.9897, 0.8134, 0.8607], ["Zr", 0.6744, 0.9605, 0.165], ["O", 0.1529, 0.0195, 0.0567], ["Ba", 0.2792, 0.4582, 0.1923], ["O", 0.66, 0.782, 0.6645], ["Ba", 0.0216, 0.2713, 0.7975], ["Ba", 0.6701, 0.7644, 0.4383], ["Zr", 0.3088, 0.6178, 0.9362], ["O", 0.5382, 0.4265, 0.5984], ["Ba", 0.5156, 0.4707, 0.3748], ["O", 0.8271, 0.9175, 0.7903], ["O", 0.9814, 0.074, 0.2656], ["O", 0.711, 0.5563, 0.802], ["O", 0.1506, 0.2667, 0.9656], ["O", 0.0816, 0.3859, 0.6123], ["Zr", 0.0149, 0.2264, 0.2838], ["O", 0.4935, 0.2643, 0.4105], ["O", 0.949, 0.578, 0.2507], ["O", 0.1455, 0.8678, 0.4605], ["Ba", 0.0963, 0.697, 0.1178], ["Ba", 0.3937, 0.9402, 0.9674], ["Ba", 0.5236, 0.9664, 0.6477], ["O", 0.3891, 0.6091, 0.0709], ["Zr", 0.0381, 0.7896, 0.555], ["O", 0.8814, 0.2621, 0.3822], ["O", 0.3424, 0.2644, 0.6256], ["Zr", 0.7987, 0.559, 0.939]]}, "run_times": ["r²SCAN and HSE06 on the channel's crystal in our DFT code (8 atoms): 26 s on 16 vCPUs (Intel Xeon).", "melt, quench and vibrations of the glass with PET-MAD, 6 runs (92 atoms): 1,248 to 2,220 s each on 4 vCPUs (AMD EPYC, Intel Xeon).", "r²SCAN relaxation of the glass in our DFT code, 6 runs (92 atoms): 288 to 543 s each on 16 vCPUs (AMD EPYC, Intel Xeon).", "levels of the glass in our DFT code, once with HSE06 and twice with dielectric-dependent PBE0, 6 runs (92 atoms): 293 to 688 s each on 16 vCPUs (AMD EPYC, Intel Xeon).", "melt and quench of the insulator on the channel with PET-MAD, 10 runs (205 atoms): 508 to 1,392 s each on 16 vCPUs (AMD EPYC, Intel Xeon).", "r²SCAN relaxation of the stack in our DFT code, 10 runs (205 atoms): 138 to 370 s each on 16 vCPUs (AMD EPYC, Intel Xeon)."]}